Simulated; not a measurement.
{"property": "capture of carriers at a defect's level", "host": "hafnon, HfSiO₄", "formula": "HfSiO4", "space_group": "I4_1/amd", "defect": "Sn on a site of Hf", "symbol": "Sn_Hf", "level": "(-1/-2)", "series": ["Capture at the levels of Sn_Hf in hafnon, HfSiO₄", "Capture at the (-1/-2) level of Sn_Hf in hafnon, HfSiO₄, alone and with a neighbouring defect", "Capture at the (-1/-2) level of defects on a site of Hf in hafnon, HfSiO₄", "Capture at the (-1/-2) level of Sn on a cation's site, in several hosts"], "method": "Every value is calculated by DFT, and not measured, in our plane-wave PAW DFT code. Each is under its method's name: the screened hybrid HSE06; DD-r²SCAN, which is r²SCAN with a share of 1/ε∞ = 0.269 of unscreened exact exchange; the middle-range hybrid HISS; or plain r²SCAN, whose gap is too narrow. The cell has 180 sites, on r²SCAN's lattice, with one mean-value k-point and smooth cutoffs centred on 510 eV (HSE06 and HISS) and 540 eV (DD-r²SCAN and r²SCAN). Each charge's start came from a search of many sites, shapes and spins in r²SCAN and HSE06. HSE06 relaxed those starts. To find two states that a downhill path joins, one charge's structure is then given the other charge and relaxed. Each method relaxed both states at those spins, and followed each along the line through the minima, with closed shells kept unpolarised. Lower electronic states were searched for at both minima's structures, and not at the other points. The points take a looser SCF tolerance than the default, which moved a test's energy by under 0.2 meV. Where the carrier leaves its orbital on the defect, the difference of the two curves is extended as a straight line. Levels have Kumagai and Oba's correction (Phys. Rev. B 89, 195205), and count from that method's own band edges. The ions beyond the cell are added, as a second vibration that a point charge displaces, to the relaxation energies, Huang–Rhys factors, light, barriers and cross-sections. Cross-sections follow Alkauskas, Yan and Van de Walle (Phys. Rev. B 90, 075202), on each method's anharmonic curves. All take HSE06's electron–phonon coupling with the bands within 26 meV of the edge, uncorrected for the cell's charge, and a point charge's Sommerfeld factor at HSE06's harmonic mean mass. That analysis is by our own code. There is no spin–orbit coupling, dispersion term, vibrational entropy or narrowing of the gap by vibrations.", "lab_check": {"result": "This kind missed most of the marks that were set before it was compared with measurements. Only its levels passed. The figures are HSE06's, mostly for Si, Ge and GaN, and no gate oxide or silicon nitride was checked.", "levels": "Passed in HSE06 and DD-r²SCAN, and missed in the other two. 55 of 57 were found, and missed by 0.13 eV on average (10% of the gap), and by up to 0.67. DD-r²SCAN's missed by 0.13, HISS's by 0.18 and r²SCAN's by 0.28. Differences within a host missed by 0.14 eV, which is 90% of their mean size, though those over 0.2 eV had the right sign in 93% of pairs. The only three in oxides (Ga₂O₃ and ZnO) were all about 0.4 eV too shallow (34 to 71% of their depth). HSE06's gaps of GaN and AlN are 8% too narrow, and the other hybrids' 5 to 16% too wide. Oxides' gaps may be further off.", "relaxation_energies": "Missed. 20 were too large by 0.17 eV on average (53% of the measured mean), as an offset and not a factor, and the other hybrids' were larger still. In GaN about 0.07 eV of that comes from how the measured ones are defined. Changes within a host were good to 28%, and those over 0.1 eV had the right sign in 96% of pairs. Ten phonon energies were 37% too low, largely as they leave out the ions beyond the cell.", "light": "Missed. All 16 energies were too low, by 0.45 eV on average (17%; DD-r²SCAN's missed by 12% and HISS's by 11%) and by up to 1.3 in ZnO, though changes over 0.2 eV within a host all had the right sign. Ten widths in GaN were within 11% on average, but their order was unreliable.", "cross_sections": "Missed badly. 30 of 44 got a value. The 16 that release under three times their relaxation energy were off by a median factor of 10, and by up to 10⁵. The other 14 were off by a median factor of about 6,000, and by up to 10¹⁰ or more, nearly all too low, as were all 7 at attractive centres.", "barriers": "Missed. The cross-sections' own had a value for only 11, which missed by 0.02 eV on average, or as much as their size. Of the 16 classical barriers on the curves, 8 were under 0.1 eV, and the rest were 0.12 to 2.3 eV. So a high barrier or a small cross-section here doesn't show that the real capture is slow."}, "known_error": "A random sample, of 69 levels of 25 defects, was repeated in HSE06 in a cell about twice as large, at one k-point. In gaps over 2 eV the levels moved by 0.3% of the gap on average, the relaxation energies by 1.5% of their mean and the barriers by 5% of theirs. In narrower gaps those were 1.3%, 7% and 27%, the last mostly in a few cases. Cross-sections typically moved under twofold, but at worst by over 10⁵ (in Ge). By the later, fuller set of those repeats, about one in nine distances between the minima, and one in seven Huang–Rhys factors, moved by 10% or more. Searching 26 crossings in all coordinates changed their barriers by about 20% of their mean, and lowered 5 by over 0.1 eV. In a small cell, VASP's HSE06 repeated 172 sums of the two relaxation energies to 0.3% of their mean in the wider gaps, and to 0.5% in the narrower. In one more it ended in another electronic state, and was 55% higher. A barrier that rests on an extended curve is rough. Searching 47 defects again, with three times the random moves, found a state that was over 0.1 eV lower at 5 of their 154 stable charges (3%), all in oxides.", "definitions": "Q is the mass-weighted distance along the straight line from the higher charge's minimum (x = 0) to the lower's (x = 1). A charge's relaxation energy is its energy at the other's structure above its own minimum. Its phonon energy is from the cell's curvature along Q about that minimum, and its Huang–Rhys factor counts the phonons in its relaxation. A barrier on the curves is the least classical energy at which the two states meet, with the carrier at its band's edge. Tunnelling or a crossing off the line can make a real activation energy far lower, and a repulsive centre's field adds to it. Marcus's is (released − λ)²/4λ, for the mean relaxation energy λ, where the two are within twofold. A capture is inverted if it releases more than the final charge's relaxation energy. Light's energies are vertical ones, between the level and that band's edge. They're given where they lie in the gap and both charges keep the carrier on the defect, and don't show that it glows. A width is at half height, for a Gaussian. It takes one vibration along the line for all those in the cell, and so is narrower than they would give wherever soft and stiff ones both take part. A cross-section is for direct capture by many phonons alone, into one final structure, and is the coefficient over √(3kT/m), with the density-of-states mass. It leaves out capture through excited or hydrogen-like states, other vibrations, Auger capture and light, so a real one can be far larger. The carrier is taken to be in its band, though many oxides trap holes by themselves. A host's atom between the sites, with an empty site beside it, has sometimes just swung aside by about 1 Å, with its bonds whole. A small v is a vacancy.", "notes_with_values_in_HSE06_unless_they_name_another_method": ["Some of these results are doubtful; see the notes after them."], "band_gap_eV": {"HSE06": 7.24, "DD-r²SCAN": 8.59, "HISS": 8.21, "r²SCAN": 5.99}, "level_above_valence_band_eV": {"HSE06": 5.05, "DD-r²SCAN": 5.92, "HISS": 5.79, "r²SCAN": 4.34}, "distance_between_the_minima_u½Å": {"HSE06": 2.13, "DD-r²SCAN": 2.2, "HISS": 2.22, "r²SCAN": 2.06}, "longest_move_of_an_atom_Å": {"HSE06": 0.12, "DD-r²SCAN": 0.12, "HISS": 0.13, "r²SCAN": 0.12}, "part_of_each_relaxation_energy_from_ions_beyond_the_cell_eV": 0.31, "states": [{"charge": -1, "net_spin_μB": 1, "structure_in_HSE06": "One Sn lies on an 8-fold site of Hf, with 8 O at 2.20 to 2.40 Å.", "relaxation_energy_eV": {"HSE06": 1.28, "DD-r²SCAN": 1.37, "HISS": 1.4, "r²SCAN": 1.21}, "phonon_energy_meV": {"HSE06": 44, "DD-r²SCAN": 45, "HISS": 45, "r²SCAN": 44}, "Huang_Rhys_factor": {"HSE06": 25.0, "DD-r²SCAN": 27.0, "HISS": 28.0, "r²SCAN": 24.0}}, {"charge": -2, "net_spin_μB": 0, "structure_in_HSE06": "One Sn lies on an 8-fold site of Hf, with 8 O at 2.31 to 2.51 Å.", "relaxation_energy_eV": {"HSE06": 1.3, "DD-r²SCAN": 1.39, "HISS": 1.43, "r²SCAN": 1.22}, "phonon_energy_meV": {"HSE06": 42, "DD-r²SCAN": 42, "HISS": 43, "r²SCAN": 42}, "Huang_Rhys_factor": {"HSE06": 27.0, "DD-r²SCAN": 29.0, "HISS": 30.0, "r²SCAN": 25.0}}], "electron_capture": {"reaction": "Sn_Hf(-1) + e⁻ → Sn_Hf(-2)", "centre": "repulsive", "energy_released_eV": {"HSE06": 2.19, "DD-r²SCAN": 2.67, "HISS": 2.42, "r²SCAN": 1.65}, "barrier_on_the_curves_eV": {"r²SCAN": 0.04}, "Marcus's_barrier_eV": {"HSE06": 0.16, "DD-r²SCAN": 0.3, "HISS": 0.18, "r²SCAN": 0.04}, "emitted_light_eV": {"HSE06": 0.89, "DD-r²SCAN": 1.27, "HISS": 0.99, "r²SCAN": 0.44}, "its_width_at_0_K_eV": {"HSE06": 0.63, "DD-r²SCAN": 0.65, "HISS": 0.66}, "absorbed_light_that_frees_the_carrier_eV": {"HSE06": 3.47, "DD-r²SCAN": 4.04, "HISS": 3.82, "r²SCAN": 2.86}, "doubts_on_the_cross_section": "A point charge overstates the repulsion of so heavy or weakly screened a carrier.", "direct_multiphonon_cross_section_at_300_K_cm²": {"HSE06": 2.6e-21, "DD-r²SCAN": 1.3e-22, "HISS": 1.7e-21, "r²SCAN": 3.6e-20}, "its_range_among_the_hybrids_in_decades": 1.3, "in_HSE06": {"coupling_eV_per_u½Å": 0.0066, "coupling_taken_at": "Sn_Hf(-2)", "Sommerfeld_factor_at_300_K": 8.7e-05, "coefficient_at_300_K_cm³_per_s": 1.2e-14, "cross_section_cm²": {"150 K": 8.5e-23, "450 K": 1.8e-20}, "its_activation_energy_near_300_K_eV": 0.13}}, "hole_capture": {"reaction": "Sn_Hf(-2) + h⁺ → Sn_Hf(-1)", "centre": "attractive", "energy_released_eV": {"HSE06": 5.05, "DD-r²SCAN": 5.92, "HISS": 5.79, "r²SCAN": 4.34}, "barrier_on_the_curves_eV": {"HSE06": "over 2.5", "DD-r²SCAN": "over 2.5", "HISS": "over 2.5"}, "Marcus's_barrier_eV": {"HSE06": "over 2.5", "DD-r²SCAN": "over 2.5", "HISS": "over 2.5", "r²SCAN": 2.01}, "emitted_light_eV": {"HSE06": 3.77, "DD-r²SCAN": 4.55, "HISS": 4.38, "r²SCAN": 3.13}, "its_width_at_0_K_eV": {"HSE06": 0.61, "DD-r²SCAN": 0.63, "HISS": 0.64, "r²SCAN": 0.6}, "absorbed_light_that_frees_the_carrier_eV": {"HSE06": 6.35, "DD-r²SCAN": 7.31, "HISS": 7.21, "r²SCAN": 5.56}, "doubts_on_the_cross_section": "In HSE06 the capture releases over three times its relaxation energy, where one vibration gives far too little, and other routes usually take over. The coupling along the line is very weak, as it is where symmetry forbids it, so other vibrations, or a band just past the edge, may carry the capture. An attractive centre often captures much faster through its hydrogen-like states.", "direct_multiphonon_cross_section_at_300_K_cm²": {"HSE06": "under 1e-24", "DD-r²SCAN": "under 1e-24", "HISS": "under 1e-24", "r²SCAN": "under 1e-24"}, "in_HSE06": {"coupling_eV_per_u½Å": 0.0009, "coupling_taken_at": "Sn_Hf(-1)", "Sommerfeld_factor_at_300_K": 42.0}}, "agreement_between_methods": {"the_level_lies": {"in the gap's upper half": "HSE06, DD-r²SCAN, HISS and r²SCAN"}, "the_lower_barrier_on_the_curves_is": {"the electron's": "HSE06, DD-r²SCAN, HISS and r²SCAN"}, "the_electron's_capture_is": {"inverted": "HSE06, DD-r²SCAN, HISS and r²SCAN"}, "the_hole's_capture_is": {"inverted": "HSE06, DD-r²SCAN, HISS and r²SCAN"}, "range_of_λ_among_the_hybrids_as_percent_of_its_mean": 9}, "atoms_in_HSE06": {"orbital_that_takes_the_carrier": "By Löwdin's projections at x = 0.5 and one k-point, which can make like atoms differ, it has 55% on Sn1 (mostly s), 5% on O3 (mostly p), 5% on O4 (mostly p), 5% on O2 (mostly p) and 5% on O1 (mostly p), and 1% on the half of the atoms that is furthest from the defect.", "bonds_and_near_distances_that_change_most_Å_from_-1_to_-2": ["O5–Sn1 2.394 → 2.512", "O6–Sn1 2.394 → 2.512", "O7–Sn1 2.395 → 2.512", "O8–Sn1 2.396 → 2.511", "O1–Sn1 2.205 → 2.315", "O4–Sn1 2.205 → 2.315"], "columns": "atom | place at x = 0, in Å from the defect's middle | move to x = 1, in Å | moments at x = 0 and 1, in μB | Bader charges likewise", "nearest_atoms": ["Sn1 | 0.00 0.00 0.00 | 0.00 0.00 0.00 | 0.44 0.00 | 2.17 1.63", "O1 | -2.17 0.00 0.37 | -0.12 -0.01 -0.02 | 0.07 0.00 | -1.53 -1.55", "O2 | 2.17 0.00 0.37 | 0.12 0.01 -0.02 | 0.07 0.00 | -1.53 -1.55", "O3 | 0.00 2.17 -0.38 | -0.01 0.11 0.02 | 0.07 0.00 | -1.53 -1.55", "O4 | 0.00 -2.17 -0.38 | 0.01 -0.12 0.02 | 0.07 0.00 | -1.53 -1.55", "O5 | 0.00 -1.27 2.03 | 0.00 -0.05 0.11 | 0.04 0.00 | -1.54 -1.55", "O6 | 0.00 1.27 2.03 | 0.00 0.05 0.11 | 0.04 0.00 | -1.54 -1.55", "O7 | -1.27 0.00 -2.03 | -0.05 0.00 -0.11 | 0.04 0.00 | -1.54 -1.55", "O8 | 1.27 0.00 -2.03 | 0.05 0.00 -0.10 | 0.04 0.00 | -1.54 -1.55"]}, "curves_in_HSE06": {"columns": "x | Q in u½Å | the cell's energy in eV above its own minimum, of Sn_Hf(-1) | of Sn_Hf(-2). Brackets mark a point that the curve leaves out, as one charge's electrons are changing their state there or before it, and a dash one that wasn't obtained.", "points": ["-1.51 | -3.22 | 2.483 | –", "-1.11 | -2.37 | 1.401 | (4.105)", "-0.74 | -1.58 | 0.609 | (2.981)", "-0.37 | -0.79 | 0.148 | 1.877", "0.00 | 0.00 | 0.000 | 0.995", "0.25 | 0.53 | 0.065 | 0.555", "0.50 | 1.06 | 0.254 | 0.244", "0.75 | 1.59 | 0.561 | 0.060", "1.00 | 2.13 | 0.977 | 0.000", "1.38 | 2.93 | 1.801 | 0.135", "1.80 | 3.83 | 2.973 | 0.592", "2.24 | 4.77 | 4.444 | 1.390", "2.72 | 5.78 | 6.260 | 2.589"]}, "host_crystal": {"primitive_cell_Å": ["3.2906 3.2906 2.9854", "-3.2906 -3.2906 2.9854", "3.2906 -3.2906 -2.9854"], "supercell_matrix": [[3, 1, 1], [-1, 0, 2], [-2, -3, -2]], "nearest_image_Å": 13.7, "means_over_directions_in_r²SCAN": {"optical_permittivity": 3.72, "static_permittivity": 11.6, "mean_longitudinal_optical_phonon_meV": 95}, "masses_of_one_band_and_valley_in_HSE06": {"electron": {"density_of_states": 6.1, "harmonic_mean": 2.6}, "hole": {"density_of_states": 3.6, "harmonic_mean": 2.3}}}, "notes_on_the_results": {"notes_with_values_in_HSE06_unless_they_name_another_method": ["Sn_Hf(-1) is never the lowest charge (a negative U), by at least 0.07 eV: 0 and -2 are equal at 5.12 eV from the valence band's edge."]}, "run_times": ["HSE06 relaxation and search for lower electronic states in our DFT code, 3 runs (180 atoms): 29 to 31 s each on one H100.", "HSE06 in our DFT code: both charges' relaxations, the points of both curves, and the searches for lower electronic states (180 atoms): 224 s on one H100.", "HSE06 relaxation of the perfect supercell, and band edges in the primitive cell, in our DFT code (180 atoms): 23 s on one H200.", "HSE06 electron–phonon couplings with the band edges in our DFT code (180 atoms): 261 s on one H100.", "DD-r²SCAN in our DFT code: both charges' relaxations, the points of both curves, and the searches for lower electronic states (180 atoms): 290 s on one H100.", "DD-r²SCAN relaxation of the perfect supercell, and band edges in the primitive cell, in our DFT code (180 atoms): 21 s on one H200.", "HISS in our DFT code: both charges' relaxations, the points of both curves, and the searches for lower electronic states (180 atoms): 293 s on one H100.", "HISS relaxation of the perfect supercell, and band edges in the primitive cell, in our DFT code (180 atoms): 57 s on one H200.", "r²SCAN in our DFT code: both charges' relaxations, the points of both curves, and the searches for lower electronic states (180 atoms): 1,206 s on 32 vCPUs (AMD EPYC 9755).", "r²SCAN relaxation of the perfect supercell, and band edges in the primitive cell, in our DFT code (180 atoms): 29 s on 32 vCPUs (AMD EPYC)."]}